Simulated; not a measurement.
{"formula": "Ba3Au2Zn3", "space_group": "Cmcm", "property": "orbital make-up of the electronic states", "method": {"name": "r²SCAN, with Löwdin's projections of the states", "program": "our DFT code", "known_error": "In our tests on 61 crystals, our DFT code and VASP agreed within 0.05 eV on a centre and 1 point on a share nine times in ten, but another choice of orbitals often changes a share by 10 to 60% of itself, and typically moves a centre by 0.1 eV, or by 0.3 for an early metal's d and 0.7 for a metal's p."}, "notes": ["Our DFT code projects the states on free atoms' orbitals, made orthogonal by Löwdin's method, and our own script averages over energy, so counts and shares are approximate.", "A shell's centre is the mean energy of the middle 80% of its filled states, over all its element's atoms, and its marks are the means around their 10% and 90% points. Its count includes its share of the bonds, so a formally empty shell has one too.", "In our tests against measurement (in arXiv:1505.05245 and arXiv:2007.11150), r²SCAN put the d states of Zn and Cd 1.6 to 3.2 eV too high.", "Energies are from the Fermi level, and states are counted down to −12 eV, or −17 for Ba 5p and Zn 3d. A shell may have gaps between its marks, so its centre is a mean and needn't be a level. Weight in a distant band can pull a mark far out, and the centre too.", "Densities of states are of both spins, and are converged to about 5%, except beside narrow peaks and in dips. Those at the Fermi level are averaged over about 0.1 eV, so beside a steep edge they take in its tail.", "The empty d shell of Ba is projected on for the shares, and not for the counts.", "The d shell of Ba is wide enough to take in part of the neighbours' states, so its weight at the Fermi level can be too high.", "These states are calculated without spin–orbit coupling, which would split Au 5d and Ba 5p."], "caution": "Some of these results are doubtful; see the notes after them.", "values": {"filled_shells": {"Ba 5p": {"electrons_per_atom": 6.0, "centre_eV": -14.16, "lower_mark_eV": -14.3, "upper_mark_eV": -14.0}, "Au 5d": {"electrons_per_atom": 9.8, "centre_eV": -4.75, "lower_mark_eV": -5.5, "upper_mark_eV": -4.3}, "Zn 3d": {"electrons_per_atom": 10.0, "centre_eV": -7.52, "lower_mark_eV": -7.7, "upper_mark_eV": -7.3}}, "states_at_the_fermi_level_per_eV_per_atom": 0.74, "mean_states_per_eV_per_atom_in_ranges_from_the_fermi_level": {"−1.5 to 0 eV": 0.41, "−0.3 to 0 eV": 0.61, "0 to 0.3 eV": 0.81, "0 to 1.5 eV": 0.88}, "shares_at_the_fermi_level_percent": {"Ba 5d": 56, "Au 5d": 2, "the rest": 42}, "states_at_the_fermi_level_per_eV_per_atom_of_its_element": {"Ba 5d": 1.12, "Au 5d": 0.054, "Zn 3d": 0.005}}, "structure": {"cell": {"a": 4.604, "b": 12.019, "c": 17.307}, "sites": [["Ba", "4c", 0, 0.0706, 0.25], ["Ba", "8f", 0, 0.3583, 0.0914], ["Au", "8f", 0, 0.351, 0.6157], ["Zn", "4c", 0, 0.7734, 0.25], ["Zn", "8f", 0, 0.0754, 0.0539]], "relaxed_in": "r²SCAN", "starting_structure": "a calculated one from the Alexandria database"}, "ground_state": {"method": "r²SCAN", "program": "our DFT code", "energy_above_hull_meV_per_atom": 36, "magnetic_order": "none"}, "notes_on_the_results": {"notes": ["Within 1.5 eV of the Fermi level the density of states, per eV and atom and averaged over about 0.1 eV, is highest (1.06) at +1.05 eV. Within 1.5 eV of the Fermi level it is lowest (0.18) at the lower end of that range.", "The rest of the states lies in shells that aren't named, such as most elements' outer s, or in no orbital, as between the atoms. At the Fermi level it is so large that the named shells are a poor description. Most metals' empty p shells aren't projected on, so their neighbours' counts and shares take in part of that weight."]}, "run_times": {"this_property": ["Our DFT code, r²SCAN single point with density of states, 2 runs (16 atoms, 192 k-points, 900-point k-mesh for the density of states): 86 to 87 s each on 16 vCPUs (AMD EPYC).", "Of these, the runs added for the analysis of the shells (methods run: r²SCAN) used 23 vCPU-minutes.", "Of these, the runs added for the analysis of the Fermi level (methods run: r²SCAN) used 23 vCPU-minutes.", "A calculation may also rest on runs that weren't added for it."]}}